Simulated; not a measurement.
{"step": "C6H6* → cyclo[CCHCHCHCHCH]* + H*", "covered_by": "Si*, 21 in the cell, or 16.9 a nm²", "abbreviations": {"C6H6": "benzene, C6H6"}, "face": "tetragonal MoSi₂(112)", "about": "Part of a network of reactions for the thermal atomic layer deposition of MoSi2 on itself. The slab was cut from the crystal at rev-vdW-DF2's lattice (a = 3.215, c = 7.867 Å), and is 8.3 Å thick, with its lowest 57% of atoms held and Si outermost. In rev-vdW-DF2 it had the lowest surface energy of 19 endings of 9 low-index faces that aren't polar, each in its smallest cell, at chemical potentials midway between those of the film's equilibria with its two neighbouring solids. In rev-vdW-DF2's tests of this slab with Cl, CO and an adatom, a finer k-mesh than the energies' moved an energy of adsorption by up to 0.02 eV (1.8%), a wider cell (where the site was the same) by 0.03 eV (2.3%), and more held layers by 0.09 eV (7.4%), where the percentages are of those energies' mean size. Its outer atoms shift off their symmetric places, in patterns that lie within 0.02 eV a cell of one another. The film is taken to be this form of the crystal, though it may grow in another, or be amorphous.", "method": "Plane-wave PAW DFT in our DFT code. rev-vdW-DF2 made the structures and vibrations, from starts that learned potentials proposed, and r²SCAN+rVV10, optB88-vdW and RPBE are single points on those structures. optB88-vdW is close kin to rev-vdW-DF2, so their agreement shows little. RPBE has no dispersion, so it binds large fragments too weakly, to the slab and to each other. A star marks what is adsorbed. Energies are electronic, with no zero-point energy unless they say so. PET-MAD ran with D3 dispersion. The slab is Mo24Si60, with its lowest 48 atoms held, in a cell of 1.24 nm² by 30 Å, with a dipole correction. Its k-mesh is 2×2 shifted for structures and 3×3 for energies, which are extrapolated from a Gaussian smearing of 0.2 eV. Each energy had a search for lower electronic states. rev-vdW-DF2's also tested for a magnet, and the other methods have spin only where it found one. In a bond or a structure the slab's atoms are marked (s) and the layer's (l), and z is from the slab's highest atom under the layer alone. Atoms count as bonded within 1.22 times the sum of their covalent radii plus 0.1 Å, and hollows of different stacking aren't told apart. Wavenumbers are with the slab held still, so by the reduced mass the stretch of a bond to one of its atoms is too low, by up to about half where that atom is much the lighter. The layer is held still too, so the stretch of a heavy atom's bond to one of its light atoms can be several times too low. The layer serves as the surface. Its atoms stay near their places in the lowest arrangement found in which all touch the slab, and none of the slab's moves by over about 1.8 Å. Each energy is taken against that layer alone. Whatever the equation names is added to the whole layer. Whether such a layer would form, or last at a process's temperature, isn't tested here. Each reactant and product is at its lowest found, in a cell of its own with the whole layer.", "the_layer_alone_in_rev-vdW-DF2": {"copies_by_their_bonds": {"Si to 1 Si": 10, "Si to 1 Mo and 2 Si": 5, "Si to 1 Mo and 3 Si": 2, "no bond to the slab": 2, "Si to 1 Mo and 1 Si": 1, "Si to 1 Mo and 4 Si": 1}, "contacts_of_bonding_length_between_copies": {"Si–Si": 33}, "it_rebuilds_the_face": "It moves atoms of the slab by up to about 1.6 Å."}, "search": "The learned potential PET-MAD began 18 scans and 40 guesses with the bonds half made, and refined the lowest. DFT tried 1 of its lowest paths, and a lower one may exist. Moves between sites are taken to be faster than the step.", "known_errors": ["Against 15 barriers of small molecules on Ru, Rh, Ir and NiAl, derived from measurements (three are those of functionals that match molecular beams, one of them RPBE), the mean absolute error was 0.41 eV (46% of the mean size) in rev-vdW-DF2, 0.50 (55%) in r²SCAN+rVV10, 0.35 (39%) in optB88-vdW and 0.16 (18%) in RPBE. On average rev-vdW-DF2 put the 7 from the gas 0.56 eV (77%) too low, the 5 splittings on the surface 0.29 eV (31%) too low and the 3 recombinations 0.28 eV (22%) too high. In rev-vdW-DF2, 29 differences between them of over 0.2 eV (0.87 on average) were 58% off, and 86% had the right sign. So rev-vdW-DF2 missed our pass mark (0.2 eV and 25%, with differences under 50% off and 85% right in sign). RPBE met it. Trends between faces are barely tested. No measured case had a halogen, a precursor or a large ligand, or was on Mo or a silicide.", "That check is of clean faces. Among spectators only two values were checked, water's binding among O on Ru and CO's barrier to burning among O on Rh (with 0.44 of a layer, against the measured 0.5), and the mean absolute error was 0.18 eV (20% of the mean size) in rev-vdW-DF2, 0.33 (37%) in r²SCAN+rVV10, 0.18 (21%) in optB88-vdW and 0.27 (30%) in RPBE. These are too few for a pass.", "A lower arrangement may exist. A fragment that is no step's reactant has seldom had such a start.", "Of 161 random states and tops on covered faces, a search twice as long from another seed found one lower by over 0.1 eV for 29 (18%), by 1.12 eV at most, and only a higher one for 25. It found one for 1 of the 2 that had none.", "In 14 random cases with no spin in the narrower cells, VASP's r²SCAN+rVV10 gave the saddles' heights over their two ends within 0.008 eV of this program's on average (1.0% of their mean size), and 0.04 eV at worst."], "outcome": "The top is a saddle that was converged on DFT's forces, with a negative curvature along its mode. DFT relaxations from its two sides gave the structures before and after it. Those could stop at 0.05 eV/Å, so either may be a shelf and no true minimum.", "top_above_the_reactants_eV": {"covered": {"r²SCAN+rVV10": 1.47, "optB88-vdW": 1.57, "RPBE": 1.82}, "clean": {"rev-vdW-DF2": 1.3, "r²SCAN+rVV10": 1.35, "optB88-vdW": 1.31, "RPBE": 0.88}}, "top_above_the_free_molecule_eV": {"covered": {"r²SCAN+rVV10": 0.47, "optB88-vdW": 0.73, "RPBE": 2.19, "signs": "agree"}, "clean": {"rev-vdW-DF2": 0.43, "r²SCAN+rVV10": 0.4, "optB88-vdW": 0.44, "RPBE": 1.11}}, "top_above_the_products_eV": {"covered": {"r²SCAN+rVV10": 2.26, "optB88-vdW": 2.36, "RPBE": 2.77}, "clean": {"rev-vdW-DF2": 1.61, "r²SCAN+rVV10": 1.77, "optB88-vdW": 1.7, "RPBE": 1.71}}, "reaction_energy_eV": {"covered": {"rev-vdW-DF2": -0.74, "r²SCAN+rVV10": -0.78, "optB88-vdW": -0.8, "RPBE": -0.95, "range": "0.21 eV, 26% of their mean size (0.06 eV without RPBE)", "signs": "agree"}, "clean": {"rev-vdW-DF2": -0.31, "r²SCAN+rVV10": -0.42, "optB88-vdW": -0.4, "RPBE": -0.83}}, "rise_of_the_top_from_the_clean_face_eV": {"r²SCAN+rVV10": 0.06, "optB88-vdW": 0.29, "RPBE": 1.08, "signs": "agree"}, "rates": {"about": "By transition-state theory, at kT/h over the highest in free energy of the top and the two sides, with no tunnelling, diffusion or count of equivalent paths. Where two fragments meet, a constant is per site, and is to be multiplied by both coverages. The adsorbate's atoms vibrate harmonically on a rigid slab, with imaginary modes and those under 50 cm⁻¹ raised to that, which understates the entropy of what is loosely bound. They leave out the layer's own vibrations and the entropy of its arrangements.", "°C": [200, 300, 400], "forward": {"rev-vdW-DF2_zero_point_change_to_the_top_eV": -0.19, "rev-vdW-DF2_prefactor_over_the_top_at_300_°C_per_s": "9.9e+11", "log10_rate_constant_per_s": {"rev-vdW-DF2": [-1.3, 1.1, 2.7], "r²SCAN+rVV10": [-1.7, 0.7, 2.4], "optB88-vdW": [-2.7, -0.1, 1.7], "RPBE": [-5.4, -2.4, -0.2], "range": [4.1, 3.5, 2.9], "range_without_RPBE": [1.4, 1.2, 1.0]}}, "backward": {"rev-vdW-DF2_zero_point_change_to_the_top_eV": -0.12, "rev-vdW-DF2_prefactor_over_the_top_at_300_°C_per_s": "1.5e+11", "log10_rate_constant_per_s": {"rev-vdW-DF2": [-10.6, -6.8, -4.2], "r²SCAN+rVV10": [-11.5, -7.6, -4.8], "optB88-vdW": [-12.7, -8.5, -5.6], "RPBE": [-17.0, -12.1, -8.7], "range": [6.4, 5.3, 4.5], "range_without_RPBE": [2.1, 1.7, 1.4]}}, "from_the_gas": {"about": "Of an ideal gas that is trapped at every collision, and then either leaves or takes this step, on 15 sites a nm².", "collisions_per_site_and_s_at_10_Pa": [9100.0, 8300.0, 7700.0], "log10_chance_per_collision": {"rev-vdW-DF2": [-10.2, -9.2, -8.5], "r²SCAN+rVV10": [-8.3, -7.7, -7.2], "optB88-vdW": [-11.0, -9.9, -9.1], "RPBE": [-26.6, -22.8, -20.0], "range": [18.3, 15.1, 12.8], "range_without_RPBE": [2.7, 2.2, 1.9]}}}, "in_rev-vdW-DF2": {"apart": {"C6H6*": "C to 1 Si (×2)", "cyclo[CCHCHCHCHCH]*": "C to 1 Si", "H*": "H to 1 Si"}, "along_the_path": {"before": {"eV_against_the_top_on_the_structures_mesh": -1.01, "parting_C3–H4_Å": 1.11, "bonded": "C to 1 Si (×4)"}, "top": {"eV_against_the_top_on_the_structures_mesh": 0.0, "parting_C3–H4_Å": 1.81, "bonded": "C to 1 Si (×4); H to 1 Si"}, "after": {"eV_against_the_top_on_the_structures_mesh": -0.38, "parting_C3–H4_Å": 3.03, "bonded": "C to 1 Si (×4); H to 1 Si"}}, "at_the_top": {"bonds_to_the_slab_Å": {"C3–Si(l)": [1.89], "H4–Si(l)": [1.6], "C5–Si(l)": [1.95], "C7–Si(l)": [1.92], "C9–Si(l)": [2.05]}, "own_bonds_Å": {"C1–C3": 1.45, "C3–C5": 1.53, "C5–C7": 1.54, "C7–C9": 1.57, "C1–C11": 1.37, "C9–C11": 1.47}, "bader_charge_e": -2.83, "bader_charges_e": {"C1": -0.05, "C3": -0.76, "C5": -0.58, "C7": -0.6, "C9": -0.45, "C11": -0.06}, "work_function_eV": {"the_layer_alone": 4.62, "with_it": 3.92}, "wavenumbers_cm-1": "789i 154 183 250 272 343 391 507 534 547 585 661 716 794 811 846 890 927 963 975 1011 1022 1087 1133 1171 1185 1227 1267 1365 1436 1521 2829 2914 2978 2992 3055", "structure_Å": "C1 0.00 0.00 3.66; H2 -0.05 1.10 3.69; C3 0.84 -0.65 2.68; H4 2.35 0.34 2.83; C5 1.28 -2.04 3.17; H6 1.80 -1.86 4.13; C7 0.02 -2.88 3.45; H8 0.27 -3.88 3.84; C9 -0.99 -2.15 4.41; H10 -1.17 -2.68 5.35; C11 -0.75 -0.71 4.56; H12 -1.33 -0.18 5.32; Si(l) 0.41 0.02 0.97; Si(l) 3.73 0.51 2.02; Si(l) 2.59 -2.98 2.08; Si(l) -1.04 -2.99 1.86; Si(l) -2.70 -2.16 3.27"}}, "notes": ["In RPBE the reactant lies above the free molecule at this structure, so barriers and rates from that state mean little there."], "doubts": ["Some of these results are doubtful; see the notes after them."], "notes_on_the_results": {"doubts": ["C6H6* moves distant atoms of the slab or the layer by up to 0.78 Å, so its energy may include a change of the face itself.", "cyclo[CCHCHCHCHCH]* moves distant atoms of the slab or the layer by up to 0.76 Å, so its energy may include a change of the face itself.", "H* moves distant atoms of the slab or the layer by up to 0.57 Å, so its energy may include a change of the face itself.", "The top moves distant atoms of the slab or the layer by up to 0.58 Å, so its energy may include a change of the face itself."]}, "run_times": ["a search for a fragment's layers with the learned potential PET-MAD (113 atoms): 2,237 s on 16 vCPUs (AMD EPYC).", "anneals by molecular dynamics, and relaxations with a learned potential, and not DFT (105 atoms): 147 s on one shared H100.", "relaxations with a learned potential, and not DFT (105 atoms): 1 s on one shared H100.", "rev-vdW-DF2 relaxation of a slab in our DFT code, 5 runs (105 atoms): 83 to 155 s each on 16 vCPUs (AMD EPYC).", "rev-vdW-DF2 single point on a slab in our DFT code, with a search for lower electronic states, 6 runs (105 to 117 atoms): 29 to 905 s each on 16 vCPUs (AMD EPYC, Intel Xeon).", "a search for a fragment's poses with the learned potential PET-MAD (117 atoms): 1,566 s on 16 vCPUs (Intel Xeon).", "a search for a step's saddles with the learned potential PET-MAD (117 atoms): 2,423 s on 16 vCPUs (Intel Xeon).", "rev-vdW-DF2 search for a saddle and its ends in our DFT code, with the learned potential PET-MAD choosing the steps (117 atoms): 405 s on 16 vCPUs (AMD EPYC).", "r²SCAN+rVV10 single point on a slab in our DFT code, with a search for lower electronic states, 3 runs (105 to 117 atoms): 295 to 340 s each on 16 vCPUs (AMD EPYC, Intel Xeon).", "optB88-vdW single point on a slab in our DFT code, with a search for lower electronic states, 3 runs (105 to 117 atoms): 57 to 87 s each on 16 vCPUs (AMD EPYC, Intel Xeon).", "RPBE single point on a slab in our DFT code, with a search for lower electronic states, 3 runs (105 to 117 atoms): 57 to 124 s each on 16 vCPUs (Intel Xeon).", "rev-vdW-DF2 force constants of an adsorbate by finite differences in our DFT code, 2 runs (117 atoms): 576 to 586 s each on 16 vCPUs (AMD EPYC)."]}